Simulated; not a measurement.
{"formula": "ScAu2Zn2Ga2", "space_group": "R-3m", "property": "optical response and colour of a metal", "method": {"name": "r²SCAN", "program": "dft", "known_error": "In our tests on 21 metals, its reflectance near 633 nm missed the measured one by 4 percentage points in the median, but by 19 to 28 in copper, TiN and AuAl₂, and in an earlier test by 38 in VN."}, "notes": ["The spectrum is that of independent particles, without local fields or spin–orbit coupling. The free electrons' damping isn't calculated, but taken as 0.1 eV. The transitions between bands are smeared by 0.1 eV, and their lifetimes, which would smooth peaks and dips, are left out.", "A reflectance is a flat surface's at normal incidence, and the colour is that of its mirror reflection in daylight. They and ε are means over polarisations. The film is free-standing and has that mean ε, and the sunlight is AM1.5G. The sphere is far smaller than the wavelength, and a value for a range is a mean over photon energy. The dip is the lowest clear local minimum from 390 to 750 nm, and its place is only rough.", "r²SCAN puts the filled d bands of Au too high, so any transitions from them begin too low, in a true metal by some tenths of an eV.", "The lowest plasmon is taken as the first energy at which ε₁ rises through zero with an ε₂ under 2, or under 5 if that zero is sharp. The strongest peak of energy loss can lie far higher. Over 8 eV ε₁ often grazes zero, so the plasmon can be many eV wide, and another zero could have counted. Its energy hasn't been tested against measurement."], "values": {"unscreened_plasma_energy_of_free_electrons_eV": 5.05, "least_unscreened_plasma_energy_over_polarisations_eV": 4.91, "polarisation_of_plasmon_and_onset": "none, as they are those of the mean ε", "lowest_plasmon_eV": 13.8, "interband_onset_eV": null, "reflectance_percent": {"450 nm": 49, "550 nm": 50, "633 nm": 57, "650 nm": 58}, "permittivity_at_633_nm": {"ε1": -4.8, "ε2": 18}, "dip_in_reflectance": {"wavelength_nm": 410, "reflectance_percent": 46}, "interband_ε2": {"0.5 eV": 65, "0.75 eV": 46, "1 eV": 25, "1.25 eV": 19, "1.5 eV": 22, "2 eV": 16, "3 eV": 14, "5 eV": 7.1}, "plasmonic_quality_−ε1/ε2_at_633_nm": 0.27, "colour_CIELAB": {"L*": 77, "a*": 3, "b*": 3, "C*": 4}, "sunlight_absorbed_by_an_opaque_piece_percent": 41, "daylight_through_a_10_nm_film_percent": 28, "width_of_hyperbolic_range_eV": 0.0, "absorption_of_a_small_sphere_in_water_um2_per_um3": {"400 to 700 nm": 16, "700 to 1350 nm": 5.9}, "mean_interband_ε2_from_800_to_2500_nm": 33}, "structure": {"cell": {"a": 4.398, "c": 21.72}, "sites": [["Sc", "3a", 0, 0, 0], ["Au", "6c", 0, 0, 0.2542], ["Zn", "6c", 0, 0, 0.1341], ["Ga", "6c", 0, 0, 0.395]], "relaxed_in": "r²SCAN", "starting_structure": "a calculated one from the Alexandria database"}, "ground_state": {"method": "r²SCAN", "program": "dft", "energy_above_hull_meV_per_atom": 26, "magnetic_order": "none"}, "notes_on_the_results": {"notes": ["The free electrons' plasma energy is 5.05 eV (5.1 across c and 4.9 along c). The mean ε₁ first rises through zero at 1.45 eV, but with an ε₂ of 22 that is too damped to count as a plasmon. The lowest zero that is sharp, or has little loss, is the plasmon at 13.80 eV.", "Up to 8 eV, the mean ε₂ of the transitions between bands has local peaks of 67 at 0.5 eV, 24 at 1.6 eV and 17 at 3.5 eV. It is already over 1 at 0.3 eV, the lowest energy that is looked at, so no onset is given. A clear window, in which it stays under 1 just above the plasmon, is looked for only where the plasmon lies under 5 eV.", "At 633 nm, by axis, ε is −2.1 + 17i across c and −10 + 19i along c. Depending on the polarisation, it reflects 54% across c and 65% along c, a contrast of 11 points.", "The absorption of a small sphere of it in water has no strong, clear peak between 0.5 and 5 eV, but rises to 69 μm² per μm³ by 5 eV. The sphere's plasmon needs ε₁ near −3.5 and a small ε₂.", "From 2.11 eV to 3.43 eV, ε₁ is negative for one polarisation and positive for another, and that is the widest of several such stretches. But to count as hyperbolic it has to be larger in size than ε₂ in both, and no such range is 0.05 eV wide. Within that stretch it comes nearest at 2.68 eV, where ε is 3.1 + 16i across c and −4.6 + 11i along c."]}, "run_times": {"this_property": ["r²SCAN single point with independent-particle optics (7 atoms, 500 k-points, 93 bands, k·p interpolation between the k-points): 57 s on 4 vCPUs (AMD EPYC)."]}}